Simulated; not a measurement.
{"formula": "CuPt2Te4", "space_group": "Cmmm", "property": "electric field gradients and quadrupole couplings", "method": {"name": "r²SCAN+rVV10", "program": "dft", "known_error": "These runs use's own PAW data, which differ from the ground state's."}, "notes": ["The gradients are for atoms at rest. Vzz is the tensor's principal value of largest size. A coupling is the size of eQVzz/h, for the isotope's tabulated quadrupole moment Q (Stone, IAEA, INDC(NDS)-0833, 2021). A site's number counts its element's sites in the structure's order.", "Spin–orbit coupling is left out, which can move the gradients at and beside Pt and Te. In our tests it moved some heavy elements' by next to nothing, and Bi's in Bi₂Se₃ by over half.", "The remaining notes are on the crystal's structure and ground state.", "r²SCAN+rVV10 puts Cu's and Ag's filled d levels too high, so such a compound's gap is typically 0.6 to 1.1 eV too narrow, and can close."], "caution": "Some of these results are doubtful; see the notes after them.", "values": {"sites": {"Cu": {"Vzz_1e21_V_per_m2": -2.08, "asymmetry": 0.21, "isotope": "63Cu", "quadrupole_coupling_size_MHz": 11.1, "highest_NQR_line_MHz": 5.58}, "Pt1": {"Vzz_1e21_V_per_m2": 12.0, "asymmetry": 0.83, "Vzz_axis": "at 83° to its shortest bond (to Te)"}, "Pt2": {"Vzz_1e21_V_per_m2": 6.1, "asymmetry": 0.25, "Vzz_axis": "along a"}, "Te1": {"Vzz_1e21_V_per_m2": -33.7, "asymmetry": 0.23}, "Te2": {"Vzz_1e21_V_per_m2": 10.6, "asymmetry": 0.28}, "Te3": {"Vzz_1e21_V_per_m2": 11.4, "asymmetry": 0.47}}}, "structure": {"cell": {"a": 7.675, "b": 11.576, "c": 7.805}, "sites": [["Cu", "4i", 0, 0.354, 0], ["Pt", "4f", 0.25, 0.25, 0.5], ["Pt", "4k", 0, 0, 0.2497], ["Te", "4g", 0.2454, 0, 0], ["Te", "4h", 0.2395, 0, 0.5], ["Te", "8n", 0, 0.2308, 0.2695]], "relaxed_in": "r²SCAN+rVV10", "starting_structure": "a guess, made by putting other elements into another crystal's structure, and relaxing or resizing it with learned potentials"}, "ground_state": {"method": "r²SCAN+rVV10", "program": "dft", "energy_above_hull_meV_per_atom": 56, "magnetic_order": "none"}, "notes_on_the_results": {"notes": ["At Pt2, a coarser mesh of k-points changes the gradient by 5%.", "By Löwdin's projections in the DFT code, Pt1's d orbitals hold 8.96 electrons, and dxy + dx²−y² − (dxz + dyz)/2 − dz² is −0.21, with z along the axis of Vzz; Pt2's d orbitals hold 8.89 electrons, and dxy + dx²−y² − (dxz + dyz)/2 − dz² is +0.03, with z along the axis of Vzz. These counts move charge from anions to cations, so they compare only between sites with like neighbours, and to about 0.03 electron. A positive imbalance makes Vzz more positive, but uneven p orbitals, which aren't counted, often outweigh it.", "The gradient at Pt1 and Pt2 is what is left of large parts that cancel.", "At Cu, Te1, Te2 and Te3, a coarser mesh of k-points may change the gradient by up to a quarter, or by 0.04 × 10²¹ V/m² where it is small.", "We haven't compared a gradient at Pt1 and Pt2 with measurement, so the known error doesn't cover it.", "Where the asymmetry is near 1, Vzz's sign and axis say little."]}, "run_times": {"this_property": ["r²SCAN+rVV10 single point with electric field gradients (14 atoms, 576 k-points): 2.2 min on 4 vCPUs (Intel Xeon).", "r²SCAN+rVV10 single point with electric field gradients on a coarser k-mesh as a check (14 atoms, 300 k-points): 67 s on 4 vCPUs (Intel Xeon).", "r²SCAN+rVV10 single point (14 atoms, 300 k-points): 43 s on 16 vCPUs (Intel Xeon).", "Together these used 25 vCPU-minutes."]}}